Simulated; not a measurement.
{"formula": "HgTcO4Cl", "space_group": "C2/m", "property": "refractive index and optical absorption", "method": {"name": "r²SCAN+rVV10 by independent particles, moved to HSE06's gap, without excitons, local fields, phonons or spin–orbit coupling", "program": "dft", "known_error": "In our tests on three crystals of molecules or rare-gas atoms the refractive index was 6 to 9% too high, partly because their relaxed cells are denser than the measured ones."}, "notes": ["If p, d or f levels of Hg form a band edge, spin–orbit coupling mixes them, which can brighten a weak or forbidden transition, though not one that parity forbids.", "The onsets rest on HSE06's gap, which is too narrow in such crystals, and leave out excitons, which lower a real edge and so take back much of that error, or reverse it. In our two tests, that gap lay 0.3 and 0.4 eV above the measured edge of absorption.", "Coordinates of k are in the reciprocal axes of the conventional cell.", "The remaining notes are on the crystal's structure and ground state.", "In a crystal of molecules, the gap in r²SCAN+rVV10 was typically 35 to 45% narrower than by G₀W₀ in our tests."], "values": {"refractive_index_at_long_wavelengths": 2.05, "electronic_permittivity": 4.21, "refractive_index_at_589_nm": 2.13, "refractive_index_at_589_nm_by_polarisation": {"along b": 2.07, "at 20° from a": 2.09, "at 50° from c": 2.23}, "birefringence_at_long_wavelengths": 0.143, "birefringence_at_589_nm": 0.159, "abbe_number": 18, "onset_of_direct_absorption_at_1_per_μm_eV": 3.86, "onset_above_band_gap_eV": 0.16, "onset_of_direct_absorption_at_10_per_μm_eV": 4.26, "direct_absorption_at_589_nm_per_μm": 0, "efficiency_of_an_ideal_solar_cell_0.5_μm_thick_by_direct_absorption_percent": 0.1}, "structure": {"cell": {"a": 10.876, "b": 7.494, "c": 7.415, "beta": 119.59}, "sites": [["Hg", "4i", 0.2004, 0, 0.1318], ["Tc", "4i", 0.3813, 0, 0.7007], ["O", "4i", 0.354, 0, 0.4483], ["O", "4i", 0.4398, 0, 0.1341], ["O", "8j", 0.1948, 0.3152, 0.2638], ["Cl", "4i", 0.0422, 0, 0.7788]], "relaxed_in": "r²SCAN+rVV10", "starting_structure": "a calculated one from the Alexandria database"}, "ground_state": {"method": "r²SCAN+rVV10", "program": "dft", "energy_above_hull_meV_per_atom": 4, "magnetic_order": "none"}, "notes_on_the_results": {"notes": ["Every transition is moved up by 0.88 eV, which makes the least direct gap 3.86 eV, as in HSE06. The band gap in HSE06 is 3.70 eV, and without phonons nothing is absorbed between the two.", "The transition across r²SCAN+rVV10's least direct gap, at a point near k = (0.88, 0.15, −0.18), is weak: its Kane energy 2|p|²/m is 0.10 eV, as a mean over polarisations. The first transition at that point whose mean Kane energy is 1 eV or more lies 2.18 eV higher.", "The polarisations' onsets lie close together: their spread, from where one reaches 1 per μm to where all do, is 0.04 eV.", "Up to 11 eV, the mean ε₂, smoothed by 0.1 eV, has peaks of 6.2 at 5.2 eV, 4.1 at 6.1 eV, 6.1 at 7.7 eV and 3.6 at 9.5 eV."]}, "run_times": {"this_property": ["HSE06 single point with band energies (14 atoms, 36 k-points, bands at 5 k-points): 22 s on 16 vCPUs (Intel Xeon).", "r²SCAN+rVV10 single point with independent-particle optics (14 atoms, 60 k-points, 128 bands, k·p interpolation between the k-points): 64 s on 4 vCPUs (Intel Xeon).", "r²SCAN+rVV10 single point with independent-particle optics (14 atoms, 60 k-points, 1 k-point for the optics, 35 empty bands): 48 s on 4 vCPUs (Intel Xeon).", "Together these used 13 vCPU-minutes."]}}